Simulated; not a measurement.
{"formula": "Pb3O4", "space_group": "Pbam", "property": "Raman spectrum", "method": {"name": "harmonic modes at Γ, from force constants, Born charges and Raman tensors by perturbation theory in r²SCAN, with Placzek's formula for a powder's areas at 532 nm and 300 K, off resonance", "program": "The DFT code, with our own scripts for the modes, their symmetries and their areas", "known_error": "In our tests on 40 insulators, half of 110 measured Raman lines were met within 1.4%, and nine in ten within 7%; the line of largest area was the one that is measured strongest in 8 of 10 crystals (whose spectra we took from memory), and no efficiency was set against a measured one."}, "notes": ["Strongest means of largest area. Widths aren't calculated, and a narrow line may stand taller.", "Only a few kinds of bond are examined in naming a mode's motion, so it may also stretch others.", "The vibrations are calculated without spin–orbit coupling, which can shift them with such heavy atoms.", "The remaining notes are on the crystal's structure and ground state.", "The gap in r²SCAN is typically 20 to 30% too narrow, by our tests."], "caution": "Some of these results are doubtful; see the notes after them.", "structure": {"cell": {"a": 6.951, "b": 9.947, "c": 3.449}, "sites": [["Pb", "2a", 0, 0, 0], ["Pb", "4h", 0.0069, 0.3099, 0.5], ["O", "4g", 0.1494, 0.1907, 0], ["O", "4h", 0.1561, 0.9078, 0.5]], "relaxed_in": "r²SCAN", "starting_structure": "a calculated one from the Materials Project"}, "values": {"lines_allowed_by_symmetry": 18, "strongest_line_cm-1": 320, "strongest_line_percent_of_area": 31, "strongest_line_efficiency_1e-9_per_cm_per_sr": 1400, "total_efficiency_1e-9_per_cm_per_sr": 4600, "lines": [{"frequency_cm-1": 31, "symmetry": "Ag", "area_percent_of_strongest": null, "kinetic_energy_and_motion": "Pb 98%"}, {"frequency_cm-1": 48, "symmetry": "B2g", "area_percent_of_strongest": null, "kinetic_energy_and_motion": "Pb 96%"}, {"frequency_cm-1": 49, "symmetry": "B3g", "area_percent_of_strongest": null, "kinetic_energy_and_motion": "Pb 98%"}, {"frequency_cm-1": 85, "symmetry": "B1g", "area_percent_of_strongest": 3, "kinetic_energy_and_motion": "Pb 97%"}, {"frequency_cm-1": 94, "symmetry": "Ag", "area_percent_of_strongest": 86, "kinetic_energy_and_motion": "Pb 93%"}, {"frequency_cm-1": 100, "symmetry": "B1g", "area_percent_of_strongest": 6, "kinetic_energy_and_motion": "Pb 94%"}, {"frequency_cm-1": 216, "symmetry": "Ag", "area_percent_of_strongest": 21, "kinetic_energy_and_motion": "O 95%"}, {"frequency_cm-1": 263, "symmetry": "B1g", "area_percent_of_strongest": 10, "kinetic_energy_and_motion": "O 98%; stretches Pb–O"}, {"frequency_cm-1": 266, "symmetry": "B2g", "area_percent_of_strongest": 12, "kinetic_energy_and_motion": "O 97%; stretches Pb–O"}, {"frequency_cm-1": 299, "symmetry": "B3g", "area_percent_of_strongest": 4, "kinetic_energy_and_motion": "O 99%; stretches Pb–O"}, {"frequency_cm-1": 320, "symmetry": "Ag", "area_percent_of_strongest": 100, "kinetic_energy_and_motion": "O 97%"}, {"frequency_cm-1": 326, "symmetry": "B2g", "area_percent_of_strongest": "<1", "kinetic_energy_and_motion": "O 100%; stretches Pb–O"}, {"frequency_cm-1": 333, "symmetry": "B3g", "area_percent_of_strongest": 16, "kinetic_energy_and_motion": "O 99%; stretches Pb–O"}, {"frequency_cm-1": 379, "symmetry": "Ag", "area_percent_of_strongest": 12, "kinetic_energy_and_motion": "O 100%; stretches Pb–O"}, {"frequency_cm-1": 390, "symmetry": "B1g", "area_percent_of_strongest": "<1", "kinetic_energy_and_motion": "O 97%"}, {"frequency_cm-1": 445, "symmetry": "B1g", "area_percent_of_strongest": 1, "kinetic_energy_and_motion": "O 98%; stretches Pb–O"}, {"frequency_cm-1": 515, "symmetry": "Ag", "area_percent_of_strongest": 52, "kinetic_energy_and_motion": "O 99%; stretches Pb–O"}, {"frequency_cm-1": 516, "symmetry": "B1g", "area_percent_of_strongest": 2, "kinetic_energy_and_motion": "O 98%; stretches Pb–O"}], "optical_modes_by_where_symmetry_allows_them": {"Raman": "6Ag + 6B1g + 3B2g + 3B3g", "infrared": "3B1u + 7B2u + 7B3u", "neither Raman nor infrared": "4Au"}, "mean_electronic_permittivity": 5.91}, "ground_state": {"method": "r²SCAN", "program": "dft", "energy_above_hull_meV_per_atom": 35, "magnetic_order": "none"}, "notes_on_the_results": {"notes": ["Its lines under 50 cm⁻¹ aren't counted among the strongest, in the shares or in the efficiencies. They lie close to the laser's own line, and their areas go nearly as the inverse square of an unsure frequency. As calculated, and in percent of the strongest line above 50 cm⁻¹, those areas are 7 at 31, under 1 at 48 and under 1 at 49 cm⁻¹.", "The line at 94 cm⁻¹ is 86% as strong as the strongest, so a small error could make them change places.", "In the vibration at 320 cm⁻¹, with the largest move of an atom taken as 0.1 Å, the first-order changes of length include −0.02 to +0.06 Å for Pb–O (2.16 to 2.54 Å long, and changing most at 2.32).", "For the three strongest lines above 50 cm⁻¹, the sites with at least 15% of the kinetic energy are: O1 (71%) and O2 (27%) in the Ag line at 320 cm⁻¹; Pb2 (93%) in the Ag line at 94 cm⁻¹; O2 (58%) and O1 (41%) in the Ag line at 515 cm⁻¹. An element's sites are numbered in the structure's order.", "With a least direct gap of only 1.91 eV in r²SCAN, the Raman strengths are rough, and in our test a gap of 1.2 eV gave ZnO the wrong strongest line. They grow fast as a gap narrows, so any error in the gap shows in them, and a laser of 2.33 eV that is near the real gap, or above it, gives other strengths, by resonance.", "A separate calculation of its harmonic spectrum, by frozen waves, found no imaginary mode at its own wavevectors.", "The remaining notes are on the crystal's structure and ground state.", "The crystal lies 35 meV per atom above another structure of this formula, a measured one (COD 9012124) in space group P4_2/mbc."]}, "run_times": {"this_property": ["r²SCAN DFPT Γ-point phonons, permittivity and Born charges with their ground state (14 atoms, 60 k-points, further k-points of its own for the field's response): 47 s on 16 vCPUs (AMD EPYC).", "r²SCAN DFPT Raman tensors and χ⁽²⁾ with their ground state (14 atoms, 84 k-points, 200-point k-mesh for the density and further k-points of its own for the field's response): 90 s on 16 vCPUs (AMD EPYC).", "Together these used 37 vCPU-minutes."]}}